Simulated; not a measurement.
{"formula": "C28H36N2", "space_group": "P-1", "property": "effective masses", "method": {"name": "r²SCAN+rVV10 without spin–orbit coupling or phonons, as the bare bands' conductivity masses, averaged over each edge's carriers at 300 K", "program": "The DFT code and BoltzTraP2 26.3.1"}, "notes": ["A carrier's mass is the harmonic mean over directions.", "The distance to the next band is the least at one k-point, among the states within 0.1 eV of the edge.", "A density-of-states mass gives the effective density of states at 300 K, and can lie under the conductivity mass where a band isn't parabolic.", "Values are capped at 50 mₑ. A heavier mass is only rough, and the interpolation's noise can make it far too light.", "Coordinates of k are in the reciprocal axes of the conventional cell.", "The remaining notes are on the crystal's structure and ground state.", "In a crystal of molecules, the gap in r²SCAN+rVV10 was typically 35 to 45% narrower than by G₀W₀ in our tests."], "values": {"electron_mass_mₑ": 6.6, "electron_masses_by_direction_mₑ": {"at 11° from the normal to the ab plane": 3.1, "at 22° from a": 12, "at 10° from [1−10]": 22}, "electron_density_of_states_mass_mₑ": 9.0, "effective_density_of_conduction_states_at_300_K_per_cm3": 6.8e+20, "conduction_bottom_at": "Γ", "distance_to_the_next_conduction_band_eV": 0.06, "hole_mass_mₑ": 18, "hole_masses_by_direction_mₑ": {"at 14° from [01−1]": 7.7, "at 19° from [1−10]": 27, "at 26° from a": "over 50"}, "hole_density_of_states_mass_mₑ": 11, "effective_density_of_valence_states_at_300_K_per_cm3": 9.6e+20, "valence_top_at": "zone-boundary point k = (0, 0, 0.5)", "distance_to_the_next_valence_band_eV": 0.28}, "structure": {"cell": {"a": 6.007, "b": 9.71, "c": 10.498, "alpha": 74.07, "beta": 78.51, "gamma": 78.48}, "sites": [["C", "2i", 0.0084, 0.1348, 0.326], ["C", "2i", 0.0484, 0.8149, 0.9057], ["C", "2i", 0.0543, 0.8221, 0.4413], ["C", "2i", 0.0693, 0.9242, 0.5263], ["C", "2i", 0.0537, 0.3335, 0.8131], ["C", "2i", 0.1226, 0.8655, 0.7693], ["C", "2i", 0.1586, 0.2401, 0.0475], ["C", "2i", 0.165, 0.6655, 0.4943], ["C", "2i", 0.2159, 0.189, 0.28], ["C", "2i", 0.248, 0.289, 0.8981], ["C", "2i", 0.2885, 0.241, 0.144], ["C", "2i", 0.3762, 0.4188, 0.8679], ["C", "2i", 0.4014, 0.6571, 0.511], ["C", "2i", 0.413, 0.1606, 0.8558], ["H", "2i", -0.0383, 0.244, 0.8226], ["H", "2i", 0.07, 0.576, 0.1599], ["H", "2i", 0.0702, 0.6169, 0.5913], ["H", "2i", 0.1249, 0.1808, 0.563], ["H", "2i", 0.1557, 0.8186, 0.976], ["H", "2i", 0.1357, 0.8634, 0.3388], ["H", "2i", 0.128, 0.367, 0.7077], ["H", "2i", 0.1636, 0.5983, 0.4264], ["H", "2i", 0.2497, 0.9392, 0.5135], ["H", "2i", 0.2627, 0.5119, 0.8971], ["H", "2i", 0.2853, 0.9067, 0.7367], ["H", "2i", 0.3207, 0.1944, 0.3511], ["H", "2i", 0.326, 0.0661, 0.8779], ["H", "2i", 0.4379, 0.4512, 0.7604], ["H", "2i", 0.4497, 0.2835, 0.1137], ["H", "2i", 0.4384, 0.8711, 0.0912], ["H", "2i", 0.5259, 0.3942, 0.9191], ["H", "2i", 0.4739, 0.1893, 0.748], ["N", "2i", 0.4102, 0.3459, 0.4777]], "relaxed_in": "r²SCAN+rVV10", "starting_structure": "a measured one from the Crystallography Open Database"}, "ground_state": {"method": "r²SCAN+rVV10", "program": "dft", "energy_above_hull_meV_per_atom": 117, "magnetic_order": "none"}, "notes_on_the_results": {"notes": ["Holes, whose edge lies at the zone-boundary point k = (0, 0, 0.5): 7.70 mₑ at 14° from [01−1], 27.4 at 19° from [1−10] and 910 at 26° from a, with a harmonic mean of 17.9. Their density-of-states mass, with all bands and valleys, is 11.4 mₑ. At the edge's own wavevector, the next band lies 0.44 eV lower. Among the states within 0.1 eV of the edge, that vertical distance falls to about 0.28 eV.", "The remaining notes are on the crystal's structure and ground state.", "Its volume ends 7% smaller than in the measured structure from which it began. The calculation leaves out thermal and zero-point expansion."], "on_the_method": {"known_error": "We have no test on crystals of molecules or on bands as narrow as its electrons' and holes', whose masses depend strongly on the functional, and whose real carriers often hop as small polarons."}}, "run_times": {"this_property": ["r²SCAN+rVV10 single point with band energies, 6 runs (66 atoms, 24 k-points): from 9 s (bands at 1 k-point) to 50 s (bands at 320 k-points) on 16 vCPUs, summing to 3.1 min.", "BoltzTraP2, band interpolation and Boltzmann transport (66 atoms, 6 bands, 596 irreducible k-points): 8 s on 4 vCPUs (AMD EPYC).", "Together these used 50 vCPU-minutes."]}}